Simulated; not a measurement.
{"formula": "Sc2CrRh5B2", "space_group": "P4/mbm", "property": "a calculation that gave no result", "of": {"calculation": "magnetocrystalline anisotropy", "settings": {"functional": "r2SCAN", "self-consistent": false}}, "method": {"name": "magnetocrystalline anisotropy, for the crystal as relaxed in r²SCAN", "program": "dft"}, "notes": ["The remaining notes are on the crystal's structure and ground state.", "r²SCAN can give a metal moments that are too large, or that the real one lacks, and can choose the wrong order."], "caution": "The crystal's structure or ground state is in some doubt; see the notes after the results.", "structure": {"cell": {"a": 9.343, "c": 3.043}, "sites": [["Sc", "4g", 0.176, 0.676, 0], ["Cr", "2a", 0, 0, 0], ["Rh", "2c", 0, 0.5, 0.5], ["Rh", "8j", 0.0709, 0.22, 0.5], ["B", "4g", 0.3758, 0.8758, 0]], "relaxed_in": "r²SCAN", "starting_structure": "a measured one from the Crystallography Open Database"}, "ground_state": {"method": "r²SCAN", "program": "dft", "energy_above_hull_meV_per_atom": 0, "magnetic_order": "antiferromagnetic"}, "notes_on_the_results": {"notes": ["The anisotropy is not settled, since the spins' response to spin–orbit coupling comes out unstable. An unstable response may be the method's fault, or the calculated collinear order may be no minimum.", "The remaining notes are on the crystal's structure and ground state.", "A non-collinear magnetic order, of which none was calculated, is likely to be lower."]}, "run_times": {"this_calculation": ["r²SCAN single point with force-theorem magnetic anisotropy, stopped by an error, 2 runs (40 atoms, 72 k-points, spin-polarised): 7.8 to 10 min each on 16 vCPUs (AMD EPYC).", "r²SCAN single point with force-theorem magnetic anisotropy, stopped by an error (40 atoms, 72 k-points, spin-polarised): 8.2 min on 32 vCPUs (AMD EPYC).", "Together these used 9.2 vCPU-hours."]}}